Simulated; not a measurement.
{"formula": "Ir3Sn7", "space_group": "Im-3m", "property": "surface energy and work function", "of": {"face": "(1 0 0)", "termination": "half a plane of Sn, with IrSn4 at 0.82 Å beneath it as cut"}, "method": {"name": "r²SCAN on a slab", "program": "dft", "known_error": "In our r²SCAN tests, work functions were 0.2 eV too low on average and up to 0.7 (37 faces of 16 crystals), and five elements' mean surface energies within 21% of measurement; compounds' are untested."}, "notes": ["The surface stress is rough: in our test on one face of a metal, it went from 0.8 to 1.9 N/m with the mesh and the thickness.", "The cut leaves half of one plane on each side, and a face that ends in a whole plane can have very different values.", "The cut breaks 36.0 Sn–Sn (2.78 to 3.61 Å) and 13.5 Ir–Sn (2.76 to 2.79 Å) bonds per nm², for the two new faces together.", "The slab is bare and stoichiometric. A learned potential (PET-OMat) chose its cut and starting positions, from which r²SCAN relaxed it. A reconstruction may have been missed, and no other thickness was tried.", "The values leave out spin–orbit coupling.", "The remaining notes are on the crystal's structure and ground state.", "r²SCAN puts grey tin, the reference for Sn, about 0.1 eV per atom too far below white tin, the metal (against the real difference in Mehl et al., arXiv:2010.07168). So a metal's formation energy can be about 0.1 eV too high for each Sn atom, as our fit to measured intermetallics also finds, with a wide scatter. That changes its energy above the hull only where elemental Sn is a competing phase."], "structure": {"cell": {"a": 9.428}, "sites": [["Ir", "12e", 0.342, 0, 0], ["Sn", "12d", 0.25, 0, 0.5], ["Sn", "16f", 0.1648, 0.1648, 0.1648]], "relaxed_in": "r²SCAN", "starting_structure": "a measured one from the Crystallography Open Database", "slab": {"atoms": 60, "thickness_A": 14.1, "surface_cell": {"a": 9.43, "b": 9.43, "gamma": 90.0}}}, "values": {"surface_energy_J_per_m2": 0.86, "work_function_eV": 4.5, "tensile_surface_stress_averaged_over_directions_N_per_m": 0.5, "outer_atoms_move_out_from_slab_middle_A": {"Sn": 0.19}}, "ground_state": {"method": "r²SCAN", "program": "dft", "energy_above_hull_meV_per_atom": 23, "magnetic_order": "none"}, "notes_on_the_results": {"notes": ["Another cut of this face gives 0.88 J/m², as the mean of its two sides.", "Another cut of this face gives 0.89 J/m², as the mean of its two sides.", "The remaining notes are on the crystal's structure and ground state.", "Spin–orbit coupling takes the ground state's density of states at the Fermi level from 0.09 to 0.18 per eV per atom."]}, "run_times": {"this_property": ["The learned potential PET-OMat, first guess at the structure, which DFT may not use (20 atoms): 10 s on 4 vCPUs (Intel Xeon).", "The learned potential PET-OMat, screening and relaxations of candidate slabs, 4 runs (at most 112 atoms): from 35 s (1 face) to 2.2 min (7 faces) on 16 vCPUs, summing to 4.4 min.", "r²SCAN relaxation in a fixed cell, 8 runs (cell with vacuum): from 60 s (40 atoms, 25 k-points, 7 steps) to 2.8 min (60 atoms, 15 k-points, 8 steps) on 16 vCPUs (AMD EPYC), summing to 14 min.", "r²SCAN single point, 12 runs: from 42 s (20 atoms, 504 k-points) to 3.0 min (20 atoms, 595 k-points) on 16 vCPUs (AMD EPYC), summing to 20 min.", "Together these used 10 vCPU-hours.", "These runs were for 8 cuts of its faces together."]}}